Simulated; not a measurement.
{"formula": "CdZn4Se4S", "space_group": "Imm2", "property": "point defect", "of": {"defect": "Al on Zn's site", "site": ["Zn", "4d", 0, 0.4007, 0.0198]}, "method": {"name": "HSE06 supercell at one k-point, with the atoms held where r²SCAN left them after a search in PBEsol, and corrected for its size", "program": "VASP 6.6.1, with our DFT code for the band gap and the permittivities, and pydefect 0.10.1 for the correction", "known_error": "Twenty donors' levels were 0.13 eV from measured ones on average, but the eight deeper than 0.1 eV were 0.3 off and the worst 1.2."}, "notes": ["Only the nearest neighbours are listed, so longer bonds may be left out.", "A shallow level's depth isn't the hybrid's own, since the model takes its mass and permittivity from the study in r²SCAN.", "The remaining notes are on the crystal's structure and ground state.", "The gap in r²SCAN is typically 20 to 30% too narrow, by our tests."], "caution": "Some of these results are doubtful; see the notes after them.", "structure": {"cell": {"a": 4.03, "b": 20.11, "c": 5.722}, "sites": [["Cd", "2a", 0, 0, 0], ["Zn", "4d", 0, 0.203, 0.0213], ["Zn", "4d", 0, 0.4007, 0.0198], ["Se", "4d", 0, 0.105, 0.2758], ["Se", "4d", 0, 0.3016, 0.2743], ["S", "2b", 0, 0.5, 0.2309]], "relaxed_in": "r²SCAN", "starting_structure": "a calculated one from the Materials Project"}, "values": {"host_band_gap_eV": 2.3, "stable_charges": [1, 0], "transition_levels": [{"charges": "+1/0", "above_valence_band_eV": 2.28, "below_conduction_band_eV": 0.02, "kind": "shallow donor"}]}, "ground_state": {"method": "r²SCAN", "program": "our DFT code", "energy_above_hull_meV_per_atom": 13, "magnetic_order": "none"}, "notes_on_the_results": {"notes": ["Charges from +1 to −1 were calculated, in a supercell of 50 atoms whose images lie 9.9 Å apart. There, at one mean-value k-point, away from Γ, VASP relaxed ten defect structures with PBEsol, and then, with r²SCAN, the best at each charge that the defect held. A relaxation stops, often at its first step in the second functional, once it is predicted to gain under 4 meV more in the first or 8 meV in the second, and that gain is counted. One that runs out of steps may have up to 50 meV left. The size correction (after Kumagai and Oba) uses a static permittivity of 9.5. Of two sites it is on the one that is lowest at a charge of +1, by 0.07 eV in PBEsol. Its other charges were started only there, and on another site its levels may differ.", "VASP then ran HSE06 on two of the defect's structures and on the perfect cell, with the atoms held. Those are the states that were stable in r²SCAN or might become so, and the hybrid hasn't tested any other charge. The valence-band top is the perfect cell's highest level, moved by r²SCAN's step from its k-point to the true top, and the gap of 2.3 eV is HSE06's by our DFT code.", "As the Fermi level rises through the gap, the defect's charge goes from +1 to 0. (+1/0) is shallow: no deeper state of its electron was found, and a hydrogen-like model with a calculated band mass of 0.14 free-electron masses binds it by roughly 0.022 eV. No negative state was found to be stable in the gap.", "Counting from the valence-band top, the study from r²SCAN's energies, in the same gap, has (+1/0) shallow, about 0.022 eV from the conduction-band bottom by a hydrogen-like model.", "At a charge of +1, it has 1 S at 2.27 Å and 3 Se at 2.40 Å, where Zn had 1 S at 2.33 Å and 3 Se at 2.46 Å.", "In HSE06 some of the charge is in a band at a charge of 0, so that state is left out.", "At a charge of −1 the extra electrons spread widely from each of the search's usual starting structures that settled in PBEsol, whose conduction band lies too low. So three distorted starting structures were relaxed again at a k-point where that band lies 0.47 eV higher. The lowest structure that kept those electrons localised was relaxed in r²SCAN at the usual k-point, and kept them there too.", "These further numbers aren't settled. A state at a charge of 0 isn't counted, since some of the charge is in a band. If it is counted, then by HSE06's own states, at +1 and 0, (+1/0) lies 0.70 eV inside the conduction band. The energy of so spread an electron depends on the cell. At its one k-point, the perfect crystal's lowest empty level lies 1.05 eV above the conduction-band bottom, and the electron gains up to 0.11 eV by exchange with itself."]}, "run_times": {"this_property": ["Our DFT code, r²SCAN single point (10 atoms, 40 k-points): 6 s on 4 vCPUs (AMD EPYC 9R45).", "Our DFT code, HSE06 single point (10 atoms, 48 k-points): 54 s on 16 vCPUs (Intel Xeon).", "Our DFT code, r²SCAN single point with band energies (10 atoms, 100 k-points, bands at 4 k-points): 33 s on 4 vCPUs (Intel Xeon Platinum 8259CL).", "Our DFT code, r²SCAN DFPT Γ-point phonons, permittivity and Born charges with their ground state (10 atoms, 60 k-points, 405-point k-mesh for the density and further k-points of its own for the field's response): 6.5 min on 4 vCPUs (Intel Xeon 6975P-C).", "pydefect, finite-size charge corrections, 11 runs: 2 to 3 s each on 4 vCPUs (AMD EPYC), summing to 28 s.", "Its runs, timed or not, include those on the perfect crystal, and the semilocal search for the defect's structures."]}}